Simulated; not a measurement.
{"property": "adsorption energy", "adsorbate": "C6H6", "adsorbate_name": "benzene", "adsorbate_formula": "C6H6", "surface": "dried amorphous SiO₂, with strained, exposed Si and 1.4 free OH per nm²", "series": ["Adsorption of substituted benzenes on dried amorphous SiO₂, with strained, exposed Si and 1.4 free OH per nm², changing the substituent", "Adsorption of aromatic rings on dried amorphous SiO₂, with strained, exposed Si and 1.4 free OH per nm², changing the ring", "Adsorption of C6H6 on amorphous SiO₂, changing how the surface is ended"], "definition": "The energy of the slab with one adsorbate, less those of the relaxed clean slab and the free adsorbate, so that a negative one means binding. It has no zero-point, thermal or spin–orbit term.", "method": "Plane-wave PAW DFT, with a dipole correction and Gaussian smearing of 0.01 eV, extrapolated to none. r²SCAN+rVV10 relaxed the slabs at a cutoff of 570 eV with the Γ point. rev-vdW-DF2, RPBE-D3, HSE06-D3 and ωB97M-V are self-consistent single points on those structures, at 510 eV (570 for ωB97M-V). D3 is the dftd3 library's, with zero damping for RPBE and Becke–Johnson damping for HSE06. The free adsorbate is in a box, at Γ, relaxed from a conformer that the learned potential OrbMol chose. The DFT code's cutoffs are the middle of a smooth edge, and its single points have its search for lower electronic states. The slab's runs have no spin, and that with the adsorbate was tested for a magnetic state.", "slab": "The slab was cut from a glass that the learned potential PET-MAD-S 1.6 quenched from the melt, and that r²SCAN+rVV10 relaxed to zero stress. Its lower part is held, and the cut bonds there are capped with H or OH. That potential chose which silanols to condense, and annealed the top, and r²SCAN+rVV10 then chose among several forms. Its cell has 58 O, 29 Si and 8 H, and one adsorbate on one side, which is 0.69 per nm².", "search": "The learned potential PET-MAD with D3 and another learned potential proposed poses from 240 starts and 54 further moves. DFT took a few steps in 10 trials, and went on to relax 4. The search was for the whole molecule, and didn't look for its reactions, whose products may lie much lower. Starts were put in contact, so a barrier may lie between the gas and a structure here.", "known_errors": "Against 14 measured energies of small molecules on hydroxylated silica, r²SCAN+rVV10 failed our check. It missed them by 0.51 eV on average (95% of their mean), mostly binding too strongly, and changes between like cases by 0.30 eV (326%). The other methods' errors in the energies were 83% in rev-vdW-DF2, 78% in RPBE-D3, 101% in HSE06-D3 and 93% in ωB97M-V. All but one of those cases set a powder against the best site of a small patch of glass, which has deep hollows and strained Si. They leave out additions across a Si–O bond, by a rule made after the first results. On quartz, the one crystal, r²SCAN+rVV10's error was 5%. In 76 adsorptions of molecules on silicon and, less often, its oxide and nitride, mostly weak ones, the mean differences from our values corrected to CCSD(T) were 8% (0.05 eV) for r²SCAN+rVV10, 10% for rev-vdW-DF2, 12% for ωB97M-V, 15% for RPBE-D3 and 17% for HSE06-D3. In 70 random cases, two searches that were at least as thorough as this one differed by over 0.05 eV in five (by up to 1.2 eV, or about 50%), and in a sixth only one of them found a minimum with the molecule whole. So a lower structure is missed in a few per cent or more. In 25 cases, 1.3 to 2 times the area moved the energy by 0.02 eV on average (1%), and 0.19 at most. In 27 cases on nine crystalline faces, a slab half as thick again moved it by 0.01 eV on average (1%) and 0.08 at most, but on rutile TiO₂(110) the thickness moved it by up to 0.3 eV (12%). ", "notes": ["This is one patch of 1.5 nm² of one glass, whose sites differ from each other and from other patches'. It has strained small rings, and hollows about 5 Å deep. Its two silanols are a vicinal pair, with no hydrogen bond. One top Si is strongly flattened, and may be unusually reactive.", "The energies here count from a higher, metastable form."], "adsorption_energy_eV": {"r²SCAN+rVV10": -0.68, "rev-vdW-DF2": -0.61, "RPBE-D3": -0.68, "HSE06-D3": -0.78, "ωB97M-V": -0.71}, "agreement": "The 5 functionals agree on the sign. They span 0.17 eV, or 25% of r²SCAN+rVV10's value.", "log10_of_the_desorption_rate_per_s": {"about": "Only an estimate, which takes the binding energy for the barrier. Its prefactor of 1e16 per second is assumed, and could be off by two or three powers of ten. Each 0.1 eV of error in the energy is about another, and r²SCAN+rVV10 mostly binds too strongly, so the true rate is probably higher, and may lie outside the range. A reaction may come first.", "150 °C": {"r²SCAN+rVV10": 8, "range_over_the_functionals": [7, 9]}, "300 °C": {"r²SCAN+rVV10": 10, "range_over_the_functionals": [9, 11]}}, "in_r²SCAN+rVV10": {"geometry": {"about": "A bond here is a distance within 0.4 Å of the sum of two covalent radii, or 0.3 Å with H.", "binding": "No atom of it is within bonding distance of the surface, and it has no ordinary hydrogen bond.", "pair_that_comes_nearest_to_a_bond_ang": {"adsorbate C to surface H": 2.24}, "height_of_its_lowest_C_over_the_outermost_O_ang": -1.18, "largest_move_in_the_slab_but_for_H_ang": {"O": 0.24}, "shortest_distance_to_its_periodic_images_ang": 7.86}, "parts_of_the_energy_eV": {"straining_the_slab": 0.07, "straining_the_adsorbate": 0.0, "joining_the_two_in_those_shapes": -0.75}, "rVV10's_term_within_the_whole_eV": -0.37, "bader_charges_e": {"net_on_the_adsorbate's_atoms": 0.05}, "dipole_of_the_free_adsorbate_debye": 0.0, "shift_of_the_vacuum_level_on_adsorption_eV": -0.19, "other_relaxed_structures": [{"binding": "No atom of it is within bonding distance of the surface, and it has no ordinary hydrogen bond.", "energy_from_the_same_zero_eV": -0.61}], "structure": {"about": "In Å, from the slab's nearest atom, with z along the outward normal.", "cell_ang": [[12.048, 0.0, 0.0], [-0.184, 12.041, 0.0], [0.0, 0.0, 31.0]], "adsorbate": ["C -2.02 -1.27 -1.25", "C -2.17 -0.08 -0.53", "C -2.81 -0.08 0.70", "C -3.31 -1.28 1.22", "C -3.17 -2.46 0.50", "C -2.53 -2.46 -0.73", "H -1.54 -1.26 -2.22", "H -1.81 0.85 -0.96", "H -2.92 0.84 1.25", "H -3.79 -1.28 2.19", "H -3.56 -3.39 0.91", "H -2.43 -3.38 -1.29"], "nearest_atoms_of_the_slab": ["H 0.00 0.00 0.00", "H -5.50 -1.31 0.26", "O -0.26 -4.97 -0.81", "O -2.19 2.85 -2.79", "O -2.42 0.59 -4.13", "O 0.93 0.22 -0.15", "O -0.07 1.32 -3.27", "O -4.57 0.80 -2.16", "Si -1.46 1.89 -3.85", "O -4.03 3.01 -0.93", "O 1.56 -0.64 -2.63", "O 0.68 -3.56 -2.60", "O -4.41 -4.59 -3.56", "O -4.73 -1.89 -3.14", "Si -2.90 3.90 -1.78", "O -6.43 -1.40 0.02", "Si 1.01 -3.88 -1.04", "O 1.31 -2.36 -0.52", "Si 1.79 -0.84 -1.01", "Si 1.24 0.47 -3.77", "Si -5.31 2.04 -1.39", "O -1.66 4.63 -0.93", "Si -0.25 -6.46 -1.52", "Si -5.14 -3.21 -4.04", "O -6.38 1.22 -0.43", "Si -5.31 -0.36 -3.07"]}}, "orbital_levels_from_the_vacuum_eV": {"about": "A thin slab's edges differ from a thick crystal's, and may be those of either face. An empty level within 1.2 eV of the vacuum is left out.", "r²SCAN+rVV10": {"clean_slab_over_the_whole_zone": {"highest_filled": -8.0, "lowest_empty": -2.19}, "free_adsorbate": {"highest_filled": -6.51}, "with_the_adsorbate_on_the_mesh": {"highest_filled": -7.0, "lowest_empty": -1.94, "shares_of_those_on_the_adsorbate": [0.94, 0.05]}}, "HSE06": {"clean_slab_over_the_whole_zone": {"highest_filled": -8.93, "lowest_empty": -2.01}, "free_adsorbate": {"highest_filled": -6.95}, "with_the_adsorbate_on_the_mesh": {"highest_filled": -7.41, "lowest_empty": -1.72, "shares_of_those_on_the_adsorbate": [0.95, 0.06]}}}, "runs_below": "They are those on the slab with its adsorbate, and any that ran out of memory. The references' had like inputs, and are left out with their warnings. The first steps were stopped after six on purpose, which the DFT code can call a failure.", "run_times": ["relaxations with a learned potential, and not DFT (107 atoms): 83 s on one shared H100.", "search for poses with the learned potential PET-MAD-S 1.6.0 and D3 (107 atoms): 1,523 s on 16 vCPUs (AMD EPYC).", "r²SCAN+rVV10 first steps from several poses in the DFT code, 3 runs (107 atoms): 285 to 520 s each on 8 vCPUs (AMD EPYC, Intel Xeon).", "r²SCAN+rVV10 relaxation, 4 runs (107 atoms): 23 to 652 s each on 8 vCPUs (AMD EPYC, Intel Xeon).", "r²SCAN+rVV10 single point, 2 runs (107 atoms): 372 to 779 s each on 8 vCPUs (Intel Xeon).", "rev-vdW-DF2 and RPBE single points (107 atoms): 33 s on 8 vCPUs (AMD EPYC).", "HSE06 single point (107 atoms): 227 s on 8 vCPUs (AMD EPYC).", "run in the DFT code that needed more memory: 559 s on 8 vCPUs (Intel Xeon).", "ωB97M-V single point (107 atoms): 430 s on 16 vCPUs (AMD EPYC)."]}